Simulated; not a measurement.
{"property": "capture of carriers at a defect's level", "host": "4H-SiC", "formula": "SiC", "space_group": "P6_3mc", "defect": "Sc on a site of Si next to a vacancy of Si", "symbol": "Sc_Si–v_Si", "level": "(-2/-3)", "lies_on": "the hexagonal site of Si and the quasi-cubic site of Si", "series": ["Capture at the levels of Sc_Si–v_Si in 4H-SiC", "Capture at the (-2/-3) level of Sc_Si in 4H-SiC, alone and with a neighbouring defect", "Capture at the (-2/-3) level of v_Si in 4H-SiC, alone and with a neighbouring defect"], "method": "Every value is calculated by DFT, and not measured, in our plane-wave PAW DFT code. Each is under its method's name: the screened hybrid HSE06; DD-r²SCAN, which is r²SCAN with a share of 1/ε∞ = 0.151 of unscreened exact exchange; the middle-range hybrid HISS; or plain r²SCAN, whose gap is too narrow. The cell has 160 sites, on r²SCAN's lattice, with a shifted 2×2×2 k-mesh and smooth cutoffs centred on 390 eV (HSE06, DD-r²SCAN, HISS and r²SCAN). Each charge's start came from a search of many sites, shapes and spins in r²SCAN and HSE06, on an earlier build. HSE06 relaxed those starts. To find two states that a downhill path joins, one charge's structure is then given the other charge and relaxed. Each method relaxed both states at those spins, and followed each along the line through the minima, with closed shells kept unpolarised. Lower electronic states were searched for at both minima's structures, and not at the other points. The points take a looser SCF tolerance than the default, which moved a test's energy by under 0.2 meV. Where the carrier leaves its orbital on the defect, the difference of the two curves is extended as a straight line. Levels have Kumagai and Oba's correction (Phys. Rev. B 89, 195205), and count from that method's own band edges. The ions beyond the cell are added, as a second vibration that a point charge displaces, to the relaxation energies, Huang–Rhys factors, light, barriers and cross-sections. Cross-sections follow Alkauskas, Yan and Van de Walle (Phys. Rev. B 90, 075202), on each method's anharmonic curves. All take HSE06's electron–phonon coupling with the bands within 26 meV of the edge, uncorrected for the cell's charge, and a point charge's Sommerfeld factor at HSE06's harmonic mean mass. That analysis is by our own code. There is no spin–orbit coupling, dispersion term, vibrational entropy or narrowing of the gap by vibrations.", "lab_check": {"result": "This kind missed most of the marks that were set before it was compared with measurements. Only its levels passed. The figures are HSE06's, mostly for Si, Ge and GaN, and no gate oxide or silicon nitride was checked.", "levels": "Passed in HSE06 and DD-r²SCAN, and missed in the other two. 55 of 57 were found, and missed by 0.13 eV on average (10% of the gap), and by up to 0.67. DD-r²SCAN's missed by 0.13, HISS's by 0.18 and r²SCAN's by 0.28. Differences within a host missed by 0.14 eV, which is 90% of their mean size, though those over 0.2 eV had the right sign in 93% of pairs. The only three in oxides (Ga₂O₃ and ZnO) were all about 0.4 eV too shallow (34 to 71% of their depth). HSE06's gaps of GaN and AlN are 8% too narrow, and the other hybrids' 5 to 16% too wide. Oxides' gaps may be further off.", "relaxation_energies": "Missed. 20 were too large by 0.17 eV on average (53% of the measured mean), as an offset and not a factor, and the other hybrids' were larger still. In GaN about 0.07 eV of that comes from how the measured ones are defined. Changes within a host were good to 28%, and those over 0.1 eV had the right sign in 96% of pairs. Ten phonon energies were 37% too low, largely as they leave out the ions beyond the cell.", "light": "Missed. All 16 energies were too low, by 0.45 eV on average (17%; DD-r²SCAN's missed by 12% and HISS's by 11%) and by up to 1.3 in ZnO, though changes over 0.2 eV within a host all had the right sign. Ten widths in GaN were within 11% on average, but their order was unreliable.", "cross_sections": "Missed badly. 30 of 44 got a value. The 16 that release under three times their relaxation energy were off by a median factor of 10, and by up to 10⁵. The other 14 were off by a median factor of about 6,000, and by up to 10¹⁰ or more, nearly all too low, as were all 7 at attractive centres.", "barriers": "Missed. The cross-sections' own had a value for only 11, which missed by 0.02 eV on average, or as much as their size. Of the 16 classical barriers on the curves, 8 were under 0.1 eV, and the rest were 0.12 to 2.3 eV. So a high barrier or a small cross-section here doesn't show that the real capture is slow."}, "known_error": "A random sample, of 69 levels of 25 defects, was repeated in HSE06 in a cell about twice as large, at one k-point. In gaps over 2 eV the levels moved by 0.3% of the gap on average, the relaxation energies by 1.5% of their mean and the barriers by 5% of theirs. In narrower gaps those were 1.3%, 7% and 27%, the last mostly in a few cases. Cross-sections typically moved under twofold, but at worst by over 10⁵ (in Ge). By the later, fuller set of those repeats, about one in nine distances between the minima, and one in seven Huang–Rhys factors, moved by 10% or more. Searching 26 crossings in all coordinates changed their barriers by about 20% of their mean, and lowered 5 by over 0.1 eV. In a small cell, VASP's HSE06 repeated 172 sums of the two relaxation energies to 0.3% of their mean in the wider gaps, and to 0.5% in the narrower. In one more it ended in another electronic state, and was 55% higher. A barrier that rests on an extended curve is rough. Searching 61 defects again, with three times the random moves, found a lower state at 7 of their 183 stable charges (4%).", "definitions": "Q is the mass-weighted distance along the straight line from the higher charge's minimum (x = 0) to the lower's (x = 1). A charge's relaxation energy is its energy at the other's structure above its own minimum. Its phonon energy is from the cell's curvature along Q about that minimum, and its Huang–Rhys factor counts the phonons in its relaxation. A barrier on the curves is the least classical energy at which the two states meet, with the carrier at its band's edge. Tunnelling or a crossing off the line can make a real activation energy far lower, and a repulsive centre's field adds to it. Marcus's is (released − λ)²/4λ, for the mean relaxation energy λ, where the two are within twofold. A capture is inverted if it releases more than the final charge's relaxation energy. Light's energies are vertical ones, between the level and that band's edge. They're given where they lie in the gap and both charges keep the carrier on the defect, and don't show that it glows. A width is at half height, for a Gaussian. It takes one vibration along the line for all those in the cell, and so is narrower than they would give wherever soft and stiff ones both take part. A cross-section is for direct capture by many phonons alone, into one final structure, and is the coefficient over √(3kT/m), with the density-of-states mass. It leaves out capture through excited or hydrogen-like states, other vibrations, Auger capture and light, so a real one can be far larger. The carrier is taken to be in its band, though many oxides trap holes by themselves. A host's atom between the sites, with an empty site beside it, has sometimes just swung aside by about 1 Å, with its bonds whole. A small v is a vacancy.", "notes_with_values_in_HSE06_unless_they_name_another_method": ["Some of these results are doubtful; see the notes after them."], "band_gap_eV": {"HSE06": 3.14, "DD-r²SCAN": 3.5, "HISS": 3.68, "r²SCAN": 2.61}, "level_above_valence_band_eV": {"HSE06": 2.6, "DD-r²SCAN": 2.8, "HISS": 2.99, "r²SCAN": 2.23}, "distance_between_the_minima_u½Å": {"HSE06": 1.64, "DD-r²SCAN": 1.58, "HISS": 1.81, "r²SCAN": 1.49}, "longest_move_of_an_atom_Å": {"HSE06": 0.2, "DD-r²SCAN": 0.19, "HISS": 0.2, "r²SCAN": 0.18}, "part_of_each_relaxation_energy_from_ions_beyond_the_cell_eV": 0.09, "states": [{"charge": -2, "net_spin_μB": 3, "structure_in_HSE06": "One Sc lies on a 4-fold site of Si, with 5 C at 2.05 to 2.95 Å. A 4-fold site of Si is empty, 2.89 Å from the Sc.", "relaxation_energy_eV": {"HSE06": 0.36, "DD-r²SCAN": 0.36, "HISS": 0.47, "r²SCAN": 0.34}, "phonon_energy_meV": {"HSE06": 31, "DD-r²SCAN": 32, "HISS": 33, "r²SCAN": 32}, "Huang_Rhys_factor": {"HSE06": 9.5, "DD-r²SCAN": 9.0, "HISS": 12.0, "r²SCAN": 8.4}}, {"charge": -3, "net_spin_μB": 2, "structure_in_HSE06": "One Sc lies 0.41 Å from a 4-fold site of Si, with 5 C at 2.05 to 2.69 Å. A 4-fold site of Si is empty, 2.71 Å from the Sc.", "relaxation_energy_eV": {"HSE06": 0.41, "DD-r²SCAN": 0.42, "HISS": 0.49, "r²SCAN": 0.38}, "phonon_energy_meV": {"HSE06": 32, "DD-r²SCAN": 34, "HISS": 35, "r²SCAN": 34}, "Huang_Rhys_factor": {"HSE06": 11.0, "DD-r²SCAN": 11.0, "HISS": 12.0, "r²SCAN": 9.4}}], "electron_capture": {"reaction": "Sc_Si–v_Si(-2) + e⁻ → Sc_Si–v_Si(-3)", "centre": "repulsive", "energy_released_eV": {"HSE06": 0.54, "DD-r²SCAN": 0.7, "HISS": 0.69, "r²SCAN": 0.38}, "barrier_rests_on_an_extended_curve_in": "HSE06, DD-r²SCAN and HISS", "barrier_on_the_curves_eV": {"HSE06": 0.01, "DD-r²SCAN": 0.05, "HISS": 0.03, "r²SCAN": 0.0}, "Marcus's_barrier_eV": {"HSE06": 0.02, "DD-r²SCAN": 0.06, "HISS": 0.02, "r²SCAN": 0.0}, "emitted_light_eV": {"HSE06": 0.13, "DD-r²SCAN": 0.28, "HISS": 0.2}, "absorbed_light_that_frees_the_carrier_eV": {"HSE06": 0.9, "DD-r²SCAN": 1.06, "HISS": 1.16, "r²SCAN": 0.72}, "doubts_on_the_cross_section": "The coupling along the line is very weak, as it is where symmetry forbids it, so other vibrations, or a band just past the edge, may carry the capture.", "direct_multiphonon_cross_section_at_300_K_cm²": {"HSE06": 4.1e-21, "DD-r²SCAN": 1.7e-21, "HISS": 3.4e-21, "r²SCAN": 4.2e-21}, "its_range_among_the_hybrids_in_decades": 0.4, "in_HSE06": {"coupling_eV_per_u½Å": 0.0017, "coupling_taken_at": "Sc_Si–v_Si(-3)", "Sommerfeld_factor_at_300_K": 0.00034, "coefficient_at_300_K_cm³_per_s": 8.1e-14, "cross_section_cm²": {"150 K": 3.5e-22, "450 K": 1.2e-20}, "its_activation_energy_near_300_K_eV": 0.08}}, "hole_capture": {"reaction": "Sc_Si–v_Si(-3) + h⁺ → Sc_Si–v_Si(-2)", "centre": "attractive", "energy_released_eV": {"HSE06": 2.6, "DD-r²SCAN": 2.8, "HISS": 2.99, "r²SCAN": 2.23}, "barrier_rests_on_an_extended_curve_in": "HISS and r²SCAN", "barrier_on_the_curves_eV": {"HSE06": "not found, as the level stops moving", "DD-r²SCAN": "not found, as the level stops moving", "HISS": "over 2.5", "r²SCAN": "over 2.5"}, "Marcus's_barrier_eV": {"HSE06": "over 2.5", "DD-r²SCAN": "over 2.5", "HISS": "over 2.5", "r²SCAN": 2.44}, "emitted_light_eV": {"HSE06": 2.24, "DD-r²SCAN": 2.44, "HISS": 2.52, "r²SCAN": 1.89}, "its_width_at_0_K_eV": {"HSE06": 0.31, "DD-r²SCAN": 0.3, "HISS": 0.34, "r²SCAN": 0.31}, "absorbed_light_that_frees_the_carrier_eV": {"HSE06": 3.01, "DD-r²SCAN": 3.22, "HISS": 3.48}, "doubts_on_the_cross_section": "An attractive centre often captures much faster through its hydrogen-like states.", "direct_multiphonon_cross_section_at_300_K_cm²": {"HISS": "under 1e-24", "r²SCAN": "under 1e-24"}, "in_HSE06": {"coupling_eV_per_u½Å": 0.033, "coupling_taken_at": "Sc_Si–v_Si(-2)", "Sommerfeld_factor_at_300_K": 40.0}}, "agreement_between_methods": {"the_level_lies": {"in the gap's upper half": "HSE06, DD-r²SCAN, HISS and r²SCAN"}, "the_lower_barrier_on_the_curves_is": {"the electron's": "HISS and r²SCAN"}, "the_electron's_capture_is": {"inverted": "HSE06, DD-r²SCAN and HISS", "not inverted": "r²SCAN"}, "the_hole's_capture_is": {"inverted": "HSE06, DD-r²SCAN, HISS and r²SCAN"}, "range_of_λ_among_the_hybrids_as_percent_of_its_mean": 23}, "atoms_in_HSE06": {"orbital_that_takes_the_carrier": "By Löwdin's projections at x = 0.5 and one k-point, which can make like atoms differ, it has 47% on C4 (mostly p), 8% on C1 (mostly p), 8% on C3 (mostly p) and 6% on C2 (mostly p), and 5% on the half of the atoms that is furthest from the defect.", "bonds_and_near_distances_that_change_most_Å_from_-2_to_-3": ["C4–Sc1 2.951 → 2.692", "C7–Sc1 2.204 → 2.325", "Si2–C4 1.862 → 1.817", "Si1–C4 1.862 → 1.818", "Si3–C4 1.860 → 1.829", "C8–Si3 1.889 → 1.915", "C1–C3 3.156 → 3.131", "C1–C2 3.157 → 3.135"], "shortest_distances_between_a_vacancy's_neighbours_Å": ["C–C 3.16 → 3.13 (3.09 in the perfect crystal)", "C–C 3.16 → 3.14 (3.09 in the perfect crystal)", "C–C 3.33 → 3.33 (3.08 in the perfect crystal)", "C–C 3.38 → 3.38 (3.08 in the perfect crystal)", "C–C 3.38 → 3.38 (3.08 in the perfect crystal)", "C–C 3.39 → 3.38 (3.09 in the perfect crystal)"], "columns": "atom | place at x = 0, in Å from the defect's middle | move to x = 1, in Å | moments at x = 0 and 1, in μB | Bader charges likewise", "nearest_atoms": ["Sc1 | -0.75 -0.43 1.16 | 0.05 0.03 -0.19 | 0.06 0.06 | 1.79 1.81", "C1 | 0.99 0.57 0.76 | 0.07 0.04 0.00 | 0.48 0.41 | -2.21 -2.26", "C2 | 0.76 2.36 -1.83 | 0.01 0.01 0.01 | 0.48 0.43 | -2.38 -2.42", "C3 | 2.43 -0.52 -1.83 | 0.01 0.01 0.01 | 0.48 0.42 | -2.38 -2.43", "C4 | -0.95 -0.55 -1.78 | 0.02 0.01 0.07 | 0.50 0.01 | -2.35 -2.78", "C5 | -0.79 -2.48 0.65 | 0.00 -0.01 -0.01 | 0.00 0.00 | -2.79 -2.79", "C6 | -2.54 0.56 0.65 | -0.01 0.00 -0.01 | 0.00 0.00 | -2.79 -2.80", "C7 | -0.78 -0.45 3.36 | 0.01 0.00 -0.07 | 0.01 0.01 | -2.78 -2.78", "Si1 | -0.79 -2.30 -1.16 | -0.03 0.02 -0.02 | 0.04 0.00 | 2.88 2.88", "Si2 | -2.38 0.47 -1.16 | 0.00 -0.04 -0.02 | 0.04 0.00 | 2.88 2.88", "Si3 | -0.78 -0.45 -3.63 | -0.01 -0.01 0.10 | 0.04 0.00 | 2.86 2.83", "C8 | 0.75 -1.34 -4.29 | -0.01 0.00 0.02 | 0.00 0.00 | -2.86 -2.85"]}, "curves_in_HSE06": {"columns": "x | Q in u½Å | the cell's energy in eV above its own minimum, of Sc_Si–v_Si(-2) | of Sc_Si–v_Si(-3). Brackets mark a point that the curve leaves out, as one charge's electrons are changing their state there or before it, and a dash one that wasn't obtained.", "points": ["-2.60 | -4.27 | 2.615 | –", "-1.96 | -3.22 | 1.417 | –", "-1.33 | -2.18 | 0.621 | –", "-0.69 | -1.13 | 0.157 | (0.695)", "0.00 | 0.00 | 0.000 | 0.324", "0.25 | 0.41 | 0.019 | 0.182", "0.50 | 0.82 | 0.072 | 0.081", "0.75 | 1.23 | 0.157 | 0.020", "1.00 | 1.64 | 0.271 | 0.000", "1.65 | 2.71 | 0.686 | 0.147", "2.31 | 3.79 | (1.311) | 0.622", "2.92 | 4.80 | (2.191) | 1.435", "3.51 | 5.77 | – | 2.649"]}, "host_crystal": {"primitive_cell_Å": ["3.0779 0.0000 0.0000", "-1.5390 2.6655 0.0000", "0.0000 0.0000 10.0772"], "supercell_matrix": [[0, 4, 0], [2, -1, -1], [-5, -2, 0]], "nearest_image_Å": 12.3, "means_over_directions_in_r²SCAN": {"optical_permittivity": 6.64, "static_permittivity": 10.0, "mean_longitudinal_optical_phonon_meV": 121}, "masses_of_one_band_and_valley_in_HSE06": {"electron": {"density_of_states": 0.35, "harmonic_mean": 0.34}, "hole": {"density_of_states": 1.6, "harmonic_mean": 0.68}}}, "notes_on_the_results": {"notes_with_values_in_HSE06_unless_they_name_another_method": ["The search for starts, in HSE06 or r²SCAN, met a state well under its own lowest Sc_Si–v_Si(-2), at this charge or another, in which the host had rearranged further or another defect had formed. That state wasn't taken as a start.", "In the search for starts Sc_Si–v_Si(-2) had another spin within 0.1 eV, so its spin is undecided.", "The search for starts, in HSE06 or r²SCAN, met a state well under its own lowest Sc_Si–v_Si(-3), at this charge or another, in which the host had rearranged further or another defect had formed. That state wasn't taken as a start.", "In the search for starts Sc_Si–v_Si(-3) had another spin within 0.1 eV, so its spin is undecided.", "In the search for starts this pair at -2 and -3 lay above its separated parts at every Fermi level, so there it isn't bound, and would last only while they can't move.", "In HSE06 and DD-r²SCAN the level stops moving along the line before it reaches the valence band. An excited state, which an extended curve may follow, or other motions could still take it there, so this doesn't show that holes are captured slowly."]}, "run_times": ["HSE06 relaxation and search for lower electronic states in our DFT code, 3 runs (159 atoms): 29 to 33 s each on one H100.", "HSE06 in our DFT code: both charges' relaxations, the points of both curves, and the searches for lower electronic states (159 atoms): 220 s on one H100.", "HSE06 relaxation of the perfect supercell, and band edges in the primitive cell, in our DFT code (160 atoms): 12 s on one H200.", "HSE06 electron–phonon couplings with the band edges in our DFT code (159 atoms): 147 s on one H100.", "DD-r²SCAN in our DFT code: both charges' relaxations, the points of both curves, and the searches for lower electronic states (159 atoms): 289 s on one H100.", "DD-r²SCAN relaxation of the perfect supercell, and band edges in the primitive cell, in our DFT code (160 atoms): 15 s on one H100.", "HISS in our DFT code: both charges' relaxations, the points of both curves, and the searches for lower electronic states (159 atoms): 288 s on one H100.", "HISS relaxation of the perfect supercell, and band edges in the primitive cell, in our DFT code (160 atoms): 33 s on one H200.", "r²SCAN in our DFT code: both charges' relaxations, the points of both curves, and the searches for lower electronic states (159 atoms): 1,272 s on 32 vCPUs (Intel Xeon 6975P-C).", "r²SCAN relaxation of the perfect supercell, and band edges in the primitive cell, in our DFT code (160 atoms): 17 s on 32 vCPUs (AMD EPYC)."]}